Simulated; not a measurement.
{"material": "amorphous SiO₂/largely crystalline HfO₂ with an oxide layer of 75% Yb and 25% Ti", "family": "dipole layers between amorphous silica and largely crystalline hafnia", "design": {"dopant": "Ti", "codopant": "Yb", "share": 75}, "added_cations_1e14_per_cm2": {"Ti": 1.81, "Yb": 5.44}, "method": "Learned potentials made this structure. NEP89 quenched the two films, and PET-MAD relaxed them, and then, with every mass set to 25 u, melted the middle of the stack at 5000 K, held it at 3200 K for 4.5 ps, cooled it to 1400 K in 9 ps and then to 100 K, and relaxed it. r²SCAN in VASP at 420 eV (PAW, Γ point, dipole correction) then relaxed it for up to 12 steps, towards 0.12 eV/Å. Atoms tagged 0 stayed where the potentials put them, and those tagged 2 moved as one body. A threshold shift is the vacuum step of a blank, which is the same stack with a layer of HfO₂, less this stack's. The learned potential is poor for open 4f shells, so it melted Lu in place of Yb, and only the DFT relaxation tells the two apart. There Yb is trivalent, with its 4f electrons held in the core, so their levels are left out of the gap. Our DFT code has no PAW file of Eu, Gd or Yb with 4f in the core, so VASP calculated these cells. The undoped ones are our DFT code's.", "check_against_measurements": "This method missed its check: for six elements, differences between mean shifts were 0.32 V off, where 0.25 was allowed and predicting no change gives 0.44. That supports a large change's direction, and not its size. The other quantities are unchecked. Measured with Ti alone, in other stacks: about +0.25 V for 1 nm of its oxide (Maeng et al., Applied Physics Letters 96, 082905, 2010). No measured shift was compared for Yb.", "limits": "There is no silicon channel, gate metal or fixed charge, and the layer was put at the interface by hand. The potentials have no explicit long-range electrostatics. PET-MAD's energies favour large dipoles more than r²SCAN's do, so it probably exaggerates differences between layers. The slab's free faces can set its gap. The melt's height is fixed by an assumed volume for each oxide, which the added thickness mostly repeats.", "note": "This is one small glass. Its step scatters from glass to glass by 0.6 to 1.2 V, depending on the layer, so only the mean of many is a prediction. A state's shares are of its weight inside VASP's PAW spheres, and another division would give other shares.", "zero_of_the_shifts": "The blank only adds HfO₂ to HfO₂, which should shift nothing, yet its vacuum step lies 0.26 ± 0.05 V from that of the stack with no layer, for an unknown cause. So the zero of these shifts is unsure by about that much, and those from the blank were mostly more negative than the measured ones. This layer's mean shift is negative from the blank and positive from the stack with no layer, so the calculation doesn't show which way it moves a threshold.", "threshold_shift_of_all_cells_V": {"mean": -0.137, "standard_error": 0.068, "cells": 126, "mean_from_the_stack_with_no_layer": 0.123}, "r2SCAN": {"vacuum_step_hafnia_less_silica_eV": -1.841, "slab_gap_eV": 2.447, "highest_filled_state_shares": {"O": 0.81, "Si": 0.0, "Hf": 0.0, "Yb": 0.18, "Ti": 0.0}, "lowest_empty_state_shares": {"O": 0.08, "Si": 0.0, "Hf": 0.04, "Yb": 0.01, "Ti": 0.87}, "threshold_shift_V": 0.201, "largest_force_left_eV_per_angstrom": 0.22, "dopants": {"Ti": {"effective_coordination_number": 5.12, "oxygen_bond_angstrom": 1.941, "share_of_its_oxygens_on_Si": 0.11, "share_of_its_oxygens_on_Hf": 0.78}, "Yb": {"effective_coordination_number": 5.0, "oxygen_bond_angstrom": 2.165, "share_of_its_oxygens_on_Si": 0.3, "share_of_its_oxygens_on_Hf": 0.67}}, "Si_O_Si_bridges": 43, "oxygens_on_one_Si": 10, "O_O_bonds": 0}, "HSE06_on_that_structure": {"slab_gap_eV": 3.681}, "structure_from_the_learned_potentials": {"cell_angstrom": [10.5, 10.5, 29.0], "elements": "O O Si O Si O Si O O O O Si O Si O O Si O O O O O O Si O O O O Si O O O Si Si Si O O Si O O Si O Si O O Si Si O O Si O Si Si O Si Si O O O O O O O O O O O Si O O Si Si O O Hf Hf O O O Hf Hf O O O O Hf Hf O Hf O Hf Hf O O O O O O O Hf Hf O O O O O O O O O Hf Hf O O O Hf Hf O O Hf O Hf O O O O Hf O Hf Hf O Hf Hf O O O O O Hf O Hf O O O O Yb O O O Ti O Yb Ti O Yb Yb O O O O O Yb O Yb O", "tags": "000011001110110101010000001100001000010110110011101011110100011001001010111221221112122122212111212211112111122112121222212221112221122212121221111111111111111111111", "positions_angstrom": [[2.664, 7.051, 7.513], [5.564, 3.476, 7.984], [6.219, 0.589, 7.014], [2.446, 10.055, 8.924], [4.452, 4.161, 11.962], [6.123, 9.389, 9.846], [6.163, 3.412, 6.483], [1.375, 8.033, 5.48], [6.605, 1.478, 12.965], [6.823, 6.809, 10.124], [2.186, 9.135, 17.64], [8.824, 4.387, 7.302], [0.447, 8.299, 14.972], [5.271, 1.366, 12.05], [7.292, 1.156, 8.126], [4.971, 8.462, 17.922], [5.41, 6.345, 5.99], [4.278, 7.277, 9.799], [6.736, 7.254, 5.681], [0.09, 10.386, 9.808], [0.376, 8.959, 7.731], [8.032, 5.595, 7.981], [9.531, 3.603, 8.542], [0.558, 3.048, 8.564], [3.46, 4.846, 8.562], [6.916, 9.828, 6.279], [4.317, 2.638, 12.496], [5.819, 1.406, 10.461], [0.179, 8.973, 6.133], [4.008, 6.889, 5.296], [3.392, 2.081, 8.584], [5.607, 4.732, 5.666], [10.448, 2.751, 11.56], [7.649, 8.38, 6.472], [3.836, 6.4, 8.44], [9.908, 4.815, 6.161], [5.872, 1.86, 6.017], [5.668, 7.93, 10.498], [5.21, 6.528, 7.589], [1.226, 8.027, 10.068], [9.696, 10.403, 11.125], [7.77, 8.082, 8.082], [1.517, 5.128, 12.727], [9.385, 6.881, 9.931], [9.162, 8.438, 5.834], [3.307, 0.58, 7.962], [8.016, 6.814, 9.047], [9.847, 8.846, 11.724], [8.542, 7.889, 14.278], [0.934, 4.253, 6.055], [5.83, 4.783, 12.667], [4.21, 3.451, 8.848], [6.856, 0.395, 9.721], [4.418, 0.057, 12.329], [1.06, 9.33, 9.113], [4.29, 1.534, 16.187], [0.987, 2.714, 5.434], [4.637, 3.858, 10.379], [1.383, 4.032, 7.585], [1.86, 5.415, 5.422], [4.829, 0.07, 7.71], [0.815, 2.864, 10.144], [8.2, 0.238, 10.621], [2.594, 0.757, 6.507], [7.766, 3.491, 6.502], [2.779, 1.232, 15.837], [0.278, 0.039, 5.626], [2.464, 6.873, 5.893], [5.748, 7.95, 12.155], [0.528, 1.597, 7.815], [10.478, 7.505, 10.955], [1.073, 1.298, 6.286], [10.203, 3.312, 16.411], [4.646, 1.411, 17.9], [8.413, 5.114, 19.651], [2.291, 8.605, 23.283], [0.82, 8.608, 21.89], [10.457, 0.06, 16.264], [8.791, 8.616, 21.683], [2.293, 1.604, 23.283], [8.567, 8.53, 19.486], [2.232, 10.238, 19.893], [8.541, 5.29, 14.257], [1.145, 10.357, 23.704], [9.779, 1.513, 18.211], [2.292, 5.102, 23.281], [10.209, 3.355, 22.168], [7.333, 1.821, 17.644], [7.546, 5.107, 23.267], [3.59, 6.854, 23.653], [4.955, 6.856, 22.178], [3.501, 1.382, 19.626], [3.589, 10.355, 23.658], [7.265, 3.413, 19.61], [7.637, 8.38, 17.428], [0.52, 6.356, 12.002], [8.792, 1.606, 21.685], [9.684, 5.007, 18.146], [0.824, 5.104, 21.884], [4.953, 10.356, 22.18], [3.545, 5.353, 19.561], [6.018, 7.061, 15.465], [4.751, 10.338, 20.05], [7.277, 4.825, 17.127], [3.537, 8.61, 21.697], [4.905, 5.274, 18.039], [7.363, 6.769, 19.313], [1.818, 1.818, 18.561], [4.423, 3.334, 19.803], [6.067, 8.607, 21.884], [4.956, 3.355, 22.177], [0.495, 3.341, 18.293], [9.884, 6.845, 20.024], [6.069, 1.604, 21.891], [9.927, 3.311, 20.057], [10.21, 6.856, 22.166], [3.545, 8.64, 19.433], [8.842, 6.859, 23.636], [6.399, 10.354, 23.702], [7.544, 8.607, 23.269], [8.795, 5.108, 21.682], [6.133, 6.89, 17.411], [1.145, 3.356, 23.704], [8.84, 10.359, 23.646], [3.541, 1.603, 21.697], [1.894, 4.733, 18.474], [0.778, 10.407, 18.476], [9.947, 10.285, 20.062], [7.547, 1.605, 23.273], [10.207, 10.359, 22.17], [3.589, 3.351, 23.653], [8.93, 1.546, 16.297], [8.357, 1.593, 19.619], [6.069, 5.107, 21.883], [6.4, 3.359, 23.698], [1.148, 6.853, 23.699], [2.302, 7.027, 19.433], [8.84, 3.357, 23.639], [9.163, 8.854, 16.013], [3.541, 5.102, 21.697], [5.822, 3.4, 17.899], [0.823, 1.607, 21.888], [6.401, 6.858, 23.697], [7.472, 10.286, 19.402], [10.305, 1.136, 12.023], [0.612, 6.689, 18.215], [0.909, 3.643, 12.535], [7.901, 10.392, 15.812], [4.693, 6.928, 20.125], [8.822, 4.63, 16.045], [5.221, 0.303, 15.661], [6.815, 6.629, 13.614], [10.198, 6.749, 14.4], [9.819, 6.403, 16.178], [7.516, 3.328, 13.137], [5.128, 9.456, 13.855], [3.094, 5.071, 12.288], [8.118, 2.983, 15.174], [10.051, 8.637, 18.044], [1.186, 5.612, 14.232], [4.97, 3.017, 16.115], [2.086, 9.714, 15.543], [8.972, 3.342, 11.668], [6.297, 10.23, 17.477], [3.43, 8.734, 14.457]]}, "structure_after_r2SCAN": {"cell_angstrom": [10.5, 10.5, 29.0], "elements": "O O Si O Si O Si O O O O Si O Si O O Si O O O O O O Si O O O O Si O O O Si Si Si O O Si O O Si O Si O O Si Si O O Si O Si Si O Si Si O O O O O O O O O O O Si O O Si Si O O Hf Hf O O O Hf Hf O O O O Hf Hf O Hf O Hf Hf O O O O O O O Hf Hf O O O O O O O O O Hf Hf O O O Hf Hf O O Hf O Hf O O O O Hf O Hf Hf O Hf Hf O O O O O Hf O Hf O O O O Yb O O O Ti O Yb Ti O Yb Yb O O O O O Yb O Yb O", "tags": "000011001110110101010000001100001000010110110011101011110100011001001010111221221112122122212111212211112111122112121222212221112221122212121221111111111111111111111", "positions_angstrom": [[2.664, 7.051, 7.513], [5.564, 3.476, 7.984], [6.219, 0.589, 7.014], [2.446, 10.055, 8.924], [4.246, 4.011, 11.939], [6.11, 9.373, 9.806], [6.163, 3.412, 6.483], [1.375, 8.033, 5.48], [6.374, 1.353, 12.85], [6.778, 6.798, 10.1], [1.783, 9.009, 17.265], [8.824, 4.387, 7.302], [0.078, 8.019, 14.873], [5.074, 1.23, 11.9], [7.292, 1.156, 8.126], [4.503, 8.178, 17.559], [5.41, 6.345, 5.99], [4.219, 7.3, 9.764], [6.736, 7.254, 5.681], [0.059, 10.356, 9.792], [0.376, 8.959, 7.731], [8.032, 5.595, 7.981], [9.531, 3.603, 8.542], [0.558, 3.048, 8.564], [3.46, 4.846, 8.562], [6.916, 9.828, 6.279], [4.052, 2.461, 12.351], [5.739, 1.385, 10.361], [0.179, 8.973, 6.133], [4.008, 6.889, 5.296], [3.392, 2.081, 8.584], [5.607, 4.732, 5.666], [10.369, 2.675, 11.489], [7.649, 8.38, 6.472], [3.836, 6.4, 8.44], [9.908, 4.815, 6.161], [5.872, 1.86, 6.017], [5.611, 7.93, 10.414], [5.21, 6.528, 7.589], [1.197, 7.998, 10.066], [9.647, 10.36, 11.092], [7.77, 8.082, 8.082], [1.362, 5.038, 12.734], [9.346, 6.855, 9.94], [9.162, 8.438, 5.834], [3.307, 0.58, 7.962], [7.994, 6.808, 9.039], [9.808, 8.82, 11.707], [8.275, 7.68, 13.935], [0.934, 4.253, 6.055], [5.619, 4.613, 12.628], [4.21, 3.451, 8.848], [6.83, 0.386, 9.681], [4.239, -0.103, 12.022], [1.063, 9.317, 9.116], [3.829, 1.331, 15.81], [0.987, 2.714, 5.434], [4.593, 3.833, 10.378], [1.383, 4.032, 7.585], [1.86, 5.415, 5.422], [4.829, 0.07, 7.71], [0.82, 2.827, 10.138], [8.152, 0.214, 10.606], [2.594, 0.757, 6.507], [7.766, 3.491, 6.502], [2.314, 1.105, 15.432], [0.278, 0.039, 5.626], [2.464, 6.873, 5.893], [5.572, 7.852, 12.053], [0.528, 1.597, 7.815], [10.444, 7.485, 10.949], [1.073, 1.298, 6.286], [9.785, 3.011, 16.043], [4.148, 1.175, 17.523], [7.878, 4.814, 19.232], [1.73, 8.298, 22.865], [0.26, 8.302, 21.471], [9.963, -0.181, 15.876], [8.231, 8.31, 21.264], [1.732, 1.297, 22.864], [8.072, 8.249, 19.097], [1.702, 9.955, 19.548], [8.303, 5.057, 13.969], [0.584, 10.05, 23.285], [9.276, 1.213, 17.823], [1.731, 4.795, 22.862], [9.648, 3.048, 21.749], [6.837, 1.553, 17.286], [6.985, 4.8, 22.849], [3.029, 6.547, 23.234], [4.394, 6.549, 21.759], [2.988, 1.093, 19.223], [3.028, 10.048, 23.24], [6.743, 3.117, 19.251], [7.182, 8.099, 17.118], [0.402, 6.302, 12.013], [8.231, 1.299, 21.267], [9.197, 4.665, 17.758], [0.263, 4.797, 21.466], [4.392, 10.049, 21.761], [3.029, 5.069, 19.147], [5.652, 6.915, 15.149], [4.223, 10.048, 19.633], [6.82, 4.596, 16.883], [2.977, 8.303, 21.279], [4.402, 4.999, 17.65], [6.848, 6.489, 18.971], [1.315, 1.521, 18.182], [3.898, 3.048, 19.425], [5.506, 8.3, 21.465], [4.395, 3.048, 21.758], [0.006, 3.023, 17.924], [9.356, 6.528, 19.614], [5.509, 1.297, 21.472], [9.396, 3.002, 19.658], [9.65, 6.549, 21.747], [3.026, 8.372, 19.012], [8.282, 6.552, 23.217], [5.838, 10.047, 23.283], [6.984, 8.3, 22.85], [8.234, 4.801, 21.264], [5.665, 6.618, 17.095], [0.584, 3.049, 23.285], [8.28, 10.052, 23.227], [2.98, 1.296, 21.278], [1.373, 4.429, 18.126], [0.291, 10.138, 18.132], [9.419, 10.005, 19.676], [6.986, 1.298, 22.854], [9.646, 10.052, 21.752], [3.029, 3.044, 23.234], [8.411, 1.269, 15.939], [7.842, 1.304, 19.22], [5.509, 4.8, 21.464], [5.839, 3.052, 23.28], [0.587, 6.546, 23.28], [1.817, 6.755, 18.941], [8.279, 3.05, 23.22], [8.713, 8.582, 15.707], [2.98, 4.795, 21.278], [5.335, 3.147, 17.545], [0.262, 1.3, 21.47], [5.84, 6.551, 23.278], [6.971, 9.999, 19.02], [10.253, 1.081, 12.004], [0.095, 6.376, 17.82], [0.726, 3.574, 12.534], [7.405, 10.098, 15.532], [4.155, 6.636, 19.718], [8.422, 4.374, 15.795], [4.714, 0.044, 15.329], [6.575, 6.453, 13.374], [9.9, 6.5, 14.182], [9.298, 6.212, 15.938], [7.327, 3.198, 12.85], [4.629, 9.174, 13.601], [2.926, 4.957, 12.275], [7.654, 2.811, 14.922], [9.609, 8.379, 17.706], [0.975, 5.466, 14.241], [4.572, 2.781, 15.748], [1.59, 9.588, 15.176], [8.873, 3.209, 11.457], [5.794, 9.946, 17.128], [2.809, 8.568, 13.973]]}, "run_times": ["melt and quench of 2 cells with the learned potential PET-MAD, 64 runs (165 atoms): 2,220 to 6,643 s each on 4 vCPUs (AMD EPYC, Intel Xeon).", "r²SCAN relaxation in VASP, 127 runs (165 atoms): 1,233 to 15,288 s each on 16 vCPUs (AMD EPYC, Intel Xeon).", "HSE06 single point in VASP, 4 runs (165 atoms): 1,239 to 1,842 s each on 16 vCPUs (AMD EPYC, Intel Xeon)."]}